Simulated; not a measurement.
{"formula": "ZnIn2Te3Se", "space_group": "P1", "property": "point defect", "of": {"defect": "N on Te's site", "site": ["Te", "1a", 0.393, 0.3567, 0.7263]}, "method": {"name": "r²SCAN+rVV10 supercell at one k-point, searched from several starting structures in PBEsol, corrected for its size, and set against HSE06's band edges", "program": "VASP 6.6.1, with our DFT code for the band edges and the permittivity, and pydefect 0.10.1 for the correction", "known_error": "Twenty-four acceptors' levels were 0.26 eV from measured ones on average, and mostly too deep, and localised holes were up to 0.8 eV too deep; formation energies were 0.5 eV off for Schottky and Frenkel pairs, nearly all in halides, and a like calculation of neutral oxygen vacancies was 0.8 eV off."}, "notes": ["N₂ is taken as no richer than at 1000 K and 1 bar, and all else is at 0 K.", "Only the nearest neighbours are listed, so longer bonds may be left out.", "The remaining notes are on the crystal's structure and ground state.", "The gap in r²SCAN+rVV10 is typically 20 to 30% too narrow, by our tests.", "With spin–orbit coupling a gap in r²SCAN+rVV10 is usually too narrow, so it needn't be nearer the real one than the gap without."], "caution": "Some of these results are doubtful; see the notes after them.", "structure": {"cell": {"a": 6.047, "b": 6.06, "c": 7.409, "alpha": 65.96, "beta": 65.98, "gamma": 89.43}, "sites": [["Zn", "1a", 0, 0, 0], ["In", "1a", 0.2355, 0.7572, 0.4841], ["In", "1a", 0.4818, 0.5195, 0.9975], ["Te", "1a", 0.393, 0.3567, 0.7263], ["Te", "1a", 0.6425, 0.1416, 0.2621], ["Te", "1a", 0.8585, 0.9348, 0.7283], ["Se", "1a", 0.0877, 0.6283, 0.247]], "relaxed_in": "r²SCAN+rVV10", "starting_structure": "a calculated one from the Open Quantum Materials Database"}, "values": {"host_band_gap_eV": 1.64, "stable_charges": [0, -1], "further_charges_may_be_stable": true, "transition_levels": [{"charges": "0/-1", "above_valence_band_eV": 0.38, "below_conduction_band_eV": 1.26, "kind": "hole localised at the defect"}], "formation_energy_with_fermi_level_at_valence_band_top_eV": {"+1": 4.13, "0": 3.24, "-1": 3.62}, "formation_energy_with_fermi_level_in_mid_gap_eV": 2.8, "growth_for_these_energies": {"favours_the_defect": "most", "chemical_potentials_from_elements_at_0_K_eV": {"N": -1.03, "Te": -0.36}, "in_equilibrium_with": ["the phases into which the crystal would decompose, in its place", "N₂ gas at 1000 K and 1 bar", "solid ZnIn₂Se₄ from the Materials Project", "solid ZnIn₂Te₄ from the Materials Project", "solid InTe (structure by analogy)", "solid ZnSe from the Materials Project"]}, "unpaired_electrons": {"0": 1, "-1": 0}, "capture_of_a_carrier": {"charge_before": 0, "captures": "electron", "zero_phonon_line_eV": 1.26, "relaxation_energy_eV": 0.26, "mean_phonon_energy_meV": 23, "huang_rhys_factor": 11.2, "classical_barrier_to_nonradiative_capture_eV": 0.99, "emission_peak_if_radiative_eV": 1.01, "emission_width_at_300_K_eV": 0.28}}, "ground_state": {"method": "r²SCAN+rVV10", "program": "our DFT code", "energy_above_hull_meV_per_atom": 9, "magnetic_order": "none"}, "notes_on_the_results": {"notes": ["Charges from +1 to −1 were calculated, in a supercell of 49 atoms whose images lie 11.3 Å apart. There, at one mean-value k-point, away from Γ, VASP relaxed twelve defect structures with PBEsol, and then, with r²SCAN+rVV10, the best at each charge that the defect held. A relaxation stops, often at its first step in the second functional, once it is predicted to gain under 4 meV more in the first or 8 meV in the second, and that gain is counted. One that runs out of steps may have up to 50 meV left. The size correction (after Kumagai and Oba) uses a static permittivity of 11.1 to 11.8 by axis. Of three sites it is on the one that is lowest at a charge of −1, by 0.02 and 0.10 eV in PBEsol. Its other charges were started only there, and on another site its levels may differ.", "Aligned by the mean electrostatic potential, HSE06's valence-band top lies 0.21 eV below r²SCAN+rVV10's, and its conduction-band bottom 0.17 eV above r²SCAN+rVV10's, whose gap is 1.26 eV with the supercell's settings. These values leave out spin–orbit coupling, which narrows the ground state's gap by 0.21 eV. Unless it is said below, a deep level stays put while those edges move, so its depth changes by that edge's shift.", "At the level (0/−1) the hole is localised on a single N (one with 2 In and 1 Zn neighbours). Its energy is taken from the orbital that it empties, in the distorted cell with that orbital filled, since r²SCAN would spread it out, and moves with the valence-band top from r²SCAN to HSE06. It isn't known whether the defect can turn positive, since no starting structure put a second hole into the first one's distortion.", "At a charge of −1, it has 1 Zn at 1.92 Å and 2 In at 2.10 Å, where Te had 1 Zn at 2.65 Å and 2 In at 2.79 Å, and lies 0.6 Å off the site. At a charge of 0 the defect has the localised hole. 55% of its orbital is on one N, with 8% on one Te nearby. The N's bond to Zn, of 1.92 Å, lengthens by 0.03 Å, and its 2 bonds to In, of 2.10 Å, lengthen by 0.05 Å. The N moves 0.20 Å relative to those neighbours.", "These energies put the crystal 9 meV per atom above its competing phases of other formulas, which is within the functional's error, so it is taken as level with them, which narrows the chemical potentials' range or fixes them.", "At a charge of 0 the defect can capture an electron from the conduction-band bottom, which frees 1.26 eV. The atoms then move, by 2.8 amu^½ Å in mass-weighted distance, and give 0.26 eV to phonons, so the emission peaks at 1.01 eV. Of that relaxation, 0.07 eV is the correction for the cell's size, mostly for the ions' polarisation beyond it. The motion and its forces are only those within the cell. By the forces that set off that motion, the phonons' mean energy is 23 meV, and so the Huang–Rhys factor is 11. That makes the band 0.18 eV wide at half its height in the cold, and 0.28 eV at 300 K. The two states' parabolas cross 0.99 eV up, which is the classical barrier to capture without light. Any error in HSE06's gap passes into these energies. Stiff modes rule the phonons' mean energy, so the Huang–Rhys factor is a lower bound. In our tests in GaN, this method's emission peaks were 0.15 to 0.9 eV too low."]}, "run_times": {"this_property": ["Our DFT code, r²SCAN single point, 2 runs (7 atoms): 15 s (48 k-points) and 35 s (180 k-points) on 4 vCPUs (AMD EPYC).", "Our DFT code, r²SCAN single point with band energies (7 atoms, 48 k-points, bands at 196 k-points): 14 s on 16 vCPUs (AMD EPYC).", "Our DFT code, r²SCAN single point with band energies (7 atoms, 48 k-points, bands at 22 k-points): 16 s on 4 vCPUs (AMD EPYC).", "Our DFT code, HSE06 single point with band energies (7 atoms, 100 k-points, bands at 3 k-points): 2.4 min on 32 vCPUs (Intel Xeon).", "Our DFT code, r²SCAN single point with band energies (7 atoms, 100 k-points, bands at 4 k-points): 20 s on 4 vCPUs (Intel Xeon).", "Our DFT code, r²SCAN DFPT Γ-point phonons, permittivity and Born charges with their ground state (7 atoms, 120 k-points, 448-point k-mesh for the density and further k-points of its own for the field's response): 4.7 min on 16 vCPUs (Intel Xeon).", "pydefect, finite-size charge corrections, 17 runs: 2 s each on 4 vCPUs (Intel Xeon), summing to 34 s.", "Its runs, timed or not, include those on the perfect crystal, and any on an element, but not those behind its hull of competing phases."]}}